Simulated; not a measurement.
{"formula": "YNiAl4", "space_group": "Pmma", "property": "electric field gradients and quadrupole couplings", "method": {"name": "r²SCAN", "program": "our DFT code", "known_error": "In our tests on 74 crystals, 83 quadrupole couplings of various elements lay typically 10% from the measured ones, and within 25% four times in five, though small ones can be far off."}, "notes": ["The gradients are for atoms at rest. Vzz is the tensor's principal value of largest size. A coupling is the size of eQVzz/h, for the isotope's tabulated quadrupole moment Q (Stone, IAEA, INDC(NDS)-0833, 2021). A site's number counts its element's sites in the structure's order.", "The gradient at Ni is less sure than the known error says. In our repeats of gradients over 0.3 × 10²¹ V/m² that passed our other checks, our DFT code's and VASP's sizes differed by over a quarter at 17 of 48 sites of Ni and 12 of 44 of Ir, against 4% of all others."], "caution": "Some of these results are doubtful; see the notes after them.", "structure": {"cell": {"a": 7.658, "b": 3.946, "c": 6.76}, "sites": [["Y", "2e", 0.25, 0, 0.3755], ["Ni", "2e", 0.25, 0, 0.8119], ["Al", "2a", 0, 0, 0], ["Al", "2f", 0.25, 0.5, 0.0428], ["Al", "4j", 0.0711, 0.5, 0.6888]], "relaxed_in": "r²SCAN", "starting_structure": "a calculated one from the Alexandria database"}, "values": {"sites": {"Y": {"Vzz_1e21_V_per_m2": 5.21, "asymmetry": 0.13}, "Ni": {"Vzz_1e21_V_per_m2": 2.16, "asymmetry": 0.03, "isotope": "61Ni", "quadrupole_coupling_size_MHz": 8.46, "highest_NQR_line_MHz": 4.23}, "Al1": {"Vzz_1e21_V_per_m2": -3.43, "asymmetry": 0.33, "Vzz_axis": "towards a neighbouring Ni", "isotope": "27Al", "quadrupole_coupling_size_MHz": 12.1, "highest_NQR_line_MHz": 3.57}, "Al2": {"Vzz_1e21_V_per_m2": 1.77, "asymmetry": 0.35, "Vzz_axis": "along a", "isotope": "27Al", "quadrupole_coupling_size_MHz": 6.27, "highest_NQR_line_MHz": 1.84}, "Al3": {"Vzz_1e21_V_per_m2": 0.93, "asymmetry": 0.28, "Vzz_axis": "at 90° to its shortest bond (to Ni)", "isotope": "27Al", "quadrupole_coupling_size_MHz": 3.31, "highest_NQR_line_MHz": 0.978}}}, "ground_state": {"method": "r²SCAN", "program": "our DFT code", "energy_above_hull_meV_per_atom": 64, "magnetic_order": "none"}, "notes_on_the_results": {"notes": ["By Löwdin's projections, Al1's p orbital along the axis of Vzz holds 0.83 electrons, and the two across it 0.70 each on average; Al2's p orbital along the axis of Vzz holds 0.68 electrons, and the two across it 0.80 each on average; Al3's p orbital along the axis of Vzz holds 0.73 electrons, and the two across it 0.79 each on average. These counts move charge from anions to cations, so they compare only between sites with like neighbours, and to about 0.03 electron. In our tests an imbalance of under 0.2 electron followed the gradient poorly.", "At Y and Ni, a coarser mesh of k-points may change the gradient by up to a quarter, or by 0.04 × 10²¹ V/m² where it is small.", "The remaining notes are on the crystal's structure and ground state.", "The crystal lies 64 meV per atom above another structure of this formula, one from the Materials Project in space group Cmcm."]}, "run_times": {"this_property": ["Our DFT code, r²SCAN single point with electric field gradients, 2 runs (12 atoms): 9 s (450 k-points) and 10 s (896 k-points) on 16 vCPUs.", "Our DFT code, r²SCAN single point (12 atoms, 450 k-points): 16 s on 16 vCPUs (Intel Xeon).", "Together these used 9.3 vCPU-minutes."]}}